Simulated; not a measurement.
{"formula": "CaCrSi4O10", "space_group": "P4/ncc", "property": "relaxed structure and formation energy", "method": {"name": "r²SCAN+U (U = 1 eV on Cr)", "program": "dft", "known_error": "On oxides and halides with a U in our tests, it missed measured formation enthalpies by 0.03 eV per atom and volumes by 1% on average. Its competing phases and elements may have used any of our builds. Put on one zero, their energies agreed within 0.13 meV per atom in nine of ten, but about one magnetic run in fifty ended in another state."}, "notes": ["A learned potential took the relaxation's first steps, and DFT finished it. No distortion of lower symmetry was looked for, except any that an order of spins or orbitals brings, so the crystal may be unstable against one.", "The hull is built from a list of measured and predicted phases of these elements, in the same method. Most of those were relaxed by a learned potential and then loosely by DFT, which in a few left the potential's cell as it was.", "The energies of the metals with a U, and of O₂, F₂ and Cl₂, each have a shift that is fitted to measured formation enthalpies.", "A label such as O1 counts that element's sites, in the structure's order.", "The formation energy is relative to fcc Ca, Cr's fitted energy, diamond Si and O₂'s fitted energy.", "Our list of phases has no other structure of this formula, so none was compared.", "In our tests on oxides, the gap in r²SCAN with a U missed measured ones by 0.5 eV on average, and was about as often too wide as too narrow.", "r²SCAN+U can choose the wrong magnetic order, or give one to a crystal that really has none."], "caution": "Some of these results are doubtful; see the notes after them.", "structure": {"origin_choice": 2, "cell": {"a": 7.389, "c": 15.155}, "sites": [["Ca", "4b", 0.75, 0.25, 0], ["Cr", "4c", 0.25, 0.25, 0.0795], ["Si", "16g", 0.0022, 0.0781, 0.3526], ["O", "8f", 0.5428, 0.4572, 0.25], ["O", "16g", 0.0004, 0.1457, 0.0815], ["O", "16g", 0.0004, 0.2043, 0.8729]], "relaxed_in": "r²SCAN+U (U = 1 eV on Cr)", "before_relaxation": {"source": "a measured one from the Crystallography Open Database", "space_group": "P4/ncc", "origin_choice": 2, "cell": {"a": 7.377, "c": 15.123}, "sites": [["Ca", "4b", 0.75, 0.25, 0], ["Cr", "4c", 0.25, 0.25, 0.0791], ["Si", "16g", 0.003, 0.0777, 0.3523], ["O", "8f", 0.5427, 0.4573, 0.25], ["O", "16g", 0.0015, 0.1426, 0.0822], ["O", "16g", 0.0012, 0.2053, 0.8734]]}}, "values": {"formation_energy_eV_per_atom": -3.043, "energy_above_hull_meV_per_atom": 24, "band_gap_eV": 3.33, "gap_is_direct": true, "least_direct_gap_eV": 3.33, "density_g_per_cm3": 2.93, "volume_Å3_per_atom": 12.93, "magnetic_order": "antiferromagnetic", "kind_of_order_is_decided_in_this_method": false, "net_moment_μB_per_formula_unit": 0.0, "dimensions_of_bonding": 3, "is_polar": false, "nearest_neighbours_Å": {"Si–O": 1.59, "Cr–O": 2.0, "Ca–O": 2.35}, "neighbours": {"Ca": "8 O (4 at 2.35 and 4 at 2.69 Å)", "Cr": "4 O at 2.00 Å [CrO₄ square]", "Si": "4 O at 1.59 to 1.64 Å [SiO₄ tetrahedron, angles 104 to 114°]", "O1": "2 Si at 1.61 Å (176° apart)", "O2": "1 Si at 1.59 Å, 1 Cr at 2.00 Å (Si–O–Cr 128°) and 1 Ca at 2.35 Å", "O3": "2 Si at 1.63 and 1.64 Å (150° apart) and 1 Ca at 2.69 Å"}, "shortest_distances_of_other_pairs_Å": {"Si–Si": 3.15, "Ca–Si": 3.17, "Cr–Si": 3.23, "Ca–Cr": 3.89}, "lowest_mixture_of_other_formulas": [{"formula": "SiO2", "space_group": "P3_221", "share_of_atoms": 0.562, "formation_energy_eV_per_atom": -3.12, "structure_is_from": "the Materials Project"}, {"formula": "Ca3Cr2Si3O12", "space_group": "Ia-3d", "share_of_atoms": 0.417, "formation_energy_eV_per_atom": -3.149, "structure_is_from": "the Materials Project"}, {"formula": "Cr", "share_of_atoms": 0.021}], "energy_above_that_mixture_meV_per_atom": 24}, "measured": ["Measured at an unlisted temperature: a = 7.377 Å and c = 15.123 Å (Miletich et al., American Mineralogist 82, 697, 1997; COD 9001857). The relaxed volume is 0.5% larger. In the measured cell, the relaxed fractional coordinates put every atom within 0.03 Å of its measured place.", "Measured: volume 12.86 Å³/atom (diffraction)."], "notes_on_the_results": {"notes": ["The lowest orders that were compared lie within 1 meV per magnetic atom of each other, so in this method the crystal would order only below about 10 K, if at all, unless other pairs of spins couple more strongly.", "Through its 8 O, Ca shares edges with 4 Si, and corners with 4 Cr and 4 Si. Through its 4 O, Cr shares corners with 4 Ca and 4 Si. Through its 4 O, Si shares an edge with 1 Ca, and corners with 1 Ca, 1 Cr and 3 Si (Si–O–Si 150 to 176°).", "The relaxed crystal is itself among the listed phases, one from the Materials Project, and the Materials Project or the COD lists a sample in its space group.", "The lowest calculated mixture of competing phases rests on the fitted energy of Cr, with which that metal's compounds are usually off by 0.1 eV for each of its atoms, and seldom by over 0.3. Alloys and other metal-rich compounds of Cr are left out in r²SCAN+U, and one of them might lower the mixture.", "The magnetic order is undecided, since the lowest states are too close to rank with confidence.", "The gap depends on the order: in r²SCAN+U and on the same k-points, another state, with a net moment of 2.0 μB per formula unit, has a gap that is 0.14 eV narrower.", "Occupations of the d shells' natural orbitals, out of 1 for each spin, with U = 1 eV on Cr: Cr, majority 0.99 × 2, 0.98, 0.91, 0.24 and minority 0.18, 0.06, 0.04 × 3.", "The electrons with a U may settle in several states, and this is the lowest that a search found in this cell.", "The band gap is direct, at Γ. The valence bands are as high at X, to within 0.01 eV."]}, "run_times": {"relaxation_and_ground_state": ["The learned potential PET-OMat, first guess at the structure, which DFT may not use (64 atoms): 8 s on 4 vCPUs (AMD EPYC).", "r²SCAN+U single point, 15 runs (spin-polarised): from 9 s (64 atoms, 8 k-points, light settings) to 62 s (128 atoms, 4 k-points, light settings) on 16 vCPUs, summing to 6.5 min.", "r²SCAN+U search for the lowest filling of the orbitals, 2 runs (64 atoms, 4 k-points, spin-polarised, light settings): 37 to 78 s each on 4 vCPUs (AMD EPYC).", "r²SCAN+U relaxation (64 atoms, 18 k-points, spin-polarised, 6 steps): 46 s on 16 vCPUs (AMD EPYC).", "r²SCAN+U single point with band energies, 2 runs (64 atoms, 75 k-points, spin-polarised): 82 s (bands at 7 k-points) and 92 s (bands at 16 k-points) on 16 vCPUs (AMD EPYC).", "Together these used 2.8 vCPU-hours."]}}